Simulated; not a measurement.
{"formula": "Ti5Ga3S", "space_group": "P6_3/mcm", "property": "electron–phonon coupling and superconductivity", "method": {"name": "An attempt at harmonic phonons and their coupling to the electrons by linear response in r²SCAN, without spin–orbit coupling, and then at the isotropic Eliashberg equations, with an assumed μ* of 0.13, the conventional value (arXiv:cond-mat/9604124), which we take at the phonons' root mean square energy", "program": "dft", "known_error": "In our tests on 39 superconductors it gave 0.3 to 5.5 times the measured transition temperature, and typically 1.3 times, on 20 its λ was typically 1.5 times the value inferred from experiment, and a few metals that hardly superconduct, or don't, got transitions of up to 12 K."}, "notes": ["The DFT code relaxed the crystal again in r²SCAN, where its volume is the same. Linear response gave its harmonic phonons and their coupling to the electrons, on a mesh that stands for a supercell 11 Å wide. The electrons' smearing of 0.4 eV, with which the phonons were calculated, can hide a weak charge-density wave. For the sums over the Fermi surface, the phonons and their coupling were interpolated onto a much denser mesh.", "Spin fluctuations are left out, and if they are strong here they would lower the transition, or remove it."], "caution": "Some of these results are doubtful; see the notes after them.", "structure": {"cell": {"a": 7.682, "c": 5.558}, "sites": [["Ti", "4d", "1/3", "2/3", 0], ["Ti", "6g", 0.2536, 0, 0.25], ["Ga", "6g", 0.5994, 0, 0.25], ["S", "2b", 0, 0, 0]], "relaxed_in": "r²SCAN", "starting_structure": "a guess, made by putting other elements into another crystal's structure, and relaxing or resizing it with learned potentials"}, "values": {"electron_phonon_coupling_lambda": null, "superconducting_temperature_K": null}, "ground_state": {"method": "r²SCAN", "program": "dft", "energy_above_hull_meV_per_atom": 8, "magnetic_order": "antiferromagnetic"}, "notes_on_the_results": {"notes": ["No value is given. The ground state has moments, which a run in PBEsol didn't keep, and this calculation is of the crystal without them.", "The run's numbers follow all the same. They may be far off.", "Coupling: λ = 0.57, with 0.74 states per eV per atom at r²SCAN's Fermi level. The phonons that couple have a logarithmic mean of 15.6 meV and a root mean square of 20.5 meV, so λ⟨ω²⟩ = 237 meV². That product goes inversely as the mass of the atoms that move, so it weighs light atoms most, and compares the strength of scattering only between crystals of like masses. The highest phonon is 59.1 meV.", "Phonons under 13.8 meV give half of λ. By wavevector, the 39% of the zone that couples most strongly gives half. The three lowest of the 54 branches give 29%. By the atoms that move, Ti gives 0.28, Ga gives 0.26 and S gives 0.03.", "Transition: the isotropic Eliashberg equations give 2.0 K with an assumed repulsion of μ* = 0.13 at the phonons' root mean square energy, 3.1 K with 0.10 and 1.2 K with 0.16. McMillan's formula gives 2.3 K, and Allen and Dynes's 2.4 K.", "The anisotropic equations, which let the gap vary over the Fermi surface as it can in a clean crystal, and follow the density of states away from the Fermi level, give 2.8 K. At a quarter of that temperature, the middle 90% of the states at the Fermi level have gaps of 0.29 to 0.52 meV, a spread of 54% of their mean.", "The coupling makes the electrons 1 + λ = 1.57 times as heavy, and with that their heat capacity over the temperature is γ = 24.60 mJ/(mol K²) per formula unit. The bands alone give a plasma energy of E = 2.1 eV and a Fermi speed of v = 0.19 × 10⁶ m/s, in the mean over directions. Without defects, the London penetration depth is then ħc√(1 + λ)/E = 117 nm. Mitrović's fit gives a superconducting gap of Δ = 0.309 meV for the isotropic transition, and so a coherence length of ħv/(πΔ(1 + λ)) = 82.7 nm.", "With an eighth of the points on the mesh for the Fermi surface, λ comes out 1% lower, and the transition 0.1 K lower. The full mesh's density of states is within 3% of the converged one. The phonons' own mesh wasn't refined.", "The remaining notes are on the crystal's structure and ground state.", "DFT often gives a metal weak moments that the real one lacks, so this one's may not be real."]}, "run_times": {"this_property": ["r²SCAN single point (18 atoms, 36 k-points): 11 s on 4 vCPUs (Intel Xeon).", "r²SCAN single point (18 atoms, 441 k-points): 12 s on 16 vCPUs (Intel Xeon).", "r²SCAN relaxation (18 atoms, 175 k-points, 4 steps): 19 s on 16 vCPUs (Intel Xeon).", "r²SCAN DFPT electron–phonon coupling with its ground state, Boltzmann resistivity and Eliashberg equations (18 atoms, 6×6×6 k-mesh, 2×2×2 q-mesh, 16×16×16 fine k- and q-mesh): 32 min on 60 vCPUs (Intel Xeon).", "Together these used 32 vCPU-hours."]}}